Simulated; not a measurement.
{"formula": "BaZn(SO4)2", "space_group": "P-3", "property": "large polarons", "method": {"name": "r²SCAN, by Fröhlich's model and Feynman's solution of it, from the band masses, the Born charges and the vibrations at Γ", "program": "dft", "known_error": "In our tests on six simple semiconductors and halides, the electrons' coupling lay within 20% of the value that follows from measurements in five (listed by Devreese, arXiv:cond-mat/0004497) and was half of it in CuCl (whose measured phonon we took from memory), and holes, edges of d or f bands and compounds of Pb, Bi or Po weren't tested."}, "notes": ["Masses are in electron masses, at the polar phonons' energy from each band edge, and α is the Fröhlich coupling. The model leaves out short-range forces, which can trap a carrier whatever its α.", "Here k is in the reciprocal vectors of the cell that is given.", "The remaining notes are on the crystal's structure and ground state.", "The gap in r²SCAN is typically 20 to 30% too narrow, by our tests."], "structure": {"cell": {"a": 4.948, "c": 7.542}, "sites": [["Ba", "1a", 0, 0, 0], ["Zn", "1b", 0, 0, 0.5], ["S", "2d", "1/3", "2/3", 0.2684], ["O", "2d", "1/3", "2/3", 0.0711], ["O", "6g", 0.0791, 0.3592, 0.3278]], "relaxed_in": "r²SCAN", "starting_structure": "a calculated one from the Alexandria database"}, "values": {"electron_frohlich_coupling": 3.37, "electron_polaron_binding_meV": 158, "electron_polaron_mass_m_e": 1.1, "hole_frohlich_coupling": 7.25, "hole_polaron_binding_meV": null, "hole_polaron_mass_m_e": null, "mean_longitudinal_polar_phonon_meV": 45}, "ground_state": {"method": "r²SCAN", "program": "dft", "energy_above_hull_meV_per_atom": 9, "magnetic_order": "none"}, "notes_on_the_results": {"notes": ["ε∞ is 2.72 and ε₀ is 8.40, and 1/ε∞ − 1/ε₀, as a mean over directions, is 0.248. The longitudinal polar modes that screen most lie between 18 and 150 meV. One mean stands for them only roughly.", "Electrons, at Γ: the conductivity mass is 0.53, and α uses ⟨√m⟩² = 0.53. Summed over the polar modes, α is 3.37, and with a mean phonon of 45 meV the length √(ħ/2mω) is 12.7 Å. The polaron is bound by 158 meV, and its mass is 1.1.", "Holes, at A: the conductivity mass is 2.5, and α uses ⟨√m⟩² = 2.4, over 2 bands. Summed over the polar modes, α is 7.25, and with a mean phonon of 45 meV the length √(ħ/2mω) is 5.9 Å. The polaron is bound by 381 meV, and its mass is 67. The bands' mixing, which is left out, would make the polaron heavier. By direction and band, the masses run from about 1.1 to 7.8 or more, so one mass stands for them only roughly. The polaron's binding and mass count as no value, since so strongly coupled a carrier may well trap itself and hop, which a large polaron's model doesn't describe. Another valley at a point near k = (0.47, −0.43, 0.26), 0.07 eV further from the gap, is left out."]}, "run_times": {"this_property": ["r²SCAN DFPT Γ-point phonons, permittivity and Born charges with their ground state (12 atoms, 75 k-points, further k-points of its own for the field's response): 20 s on 16 vCPUs (AMD EPYC).", "r²SCAN single point with band energies, 5 runs (12 atoms, 75 k-points): from 10 s (bands at 23 k-points) to 17 s (bands at 77 k-points) on 4 vCPUs (AMD EPYC), summing to 63 s.", "Together these used 9.5 vCPU-minutes."]}}